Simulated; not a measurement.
{"formula": "Sr2PtCu", "space_group": "R3m", "property": "Bader charges", "method": {"name": "r²SCAN+rVV10, with Bader's analysis of the density", "program": "our DFT code", "known_error": "In our tests on over 100 crystals, our DFT code's and VASP's mean charges of an element differed by 0.01 e in the median, and by about 0.3 e at most, in perchlorates, where our DFT code's match a calculation with all the electrons."}, "notes": ["Sites are numbered by element in the order of the structure's list, and are given only where an element's atoms differ by 0.05 e or more.", "A Bader charge is not an oxidation state: in a salt it's usually smaller, and in an alloy it also counts how the atoms share the space.", "Our own script averages the atoms' charges, and gives any maximum of the density on a bond between two like atoms of a non-metal or metalloid to those atoms.", "Electrons between the atoms, as in an electride, count as an atom's unless the density has a maximum there.", "The values leave out spin–orbit coupling."], "caution": "The crystal's structure or ground state is in some doubt; see the notes after the results.", "values": {"mean_charges_e": {"Sr": 0.98, "Pt": -1.59, "Cu": -0.37}, "charges_of_unlike_sites_e": {"Sr1": 0.95, "Sr2": 1.01}, "mean_basin_volumes_Å3": {"Sr": 35.0, "Pt": 34.7, "Cu": 21.1}}, "structure": {"cell": {"a": 4.34, "c": 23.147}, "sites": [["Sr", "3a", 0, 0, 0], ["Sr", "3a", 0, 0, 0.1671], ["Pt", "3a", 0, 0, 0.4166], ["Cu", "3a", 0, 0, 0.7504]], "relaxed_in": "r²SCAN+rVV10", "starting_structure": "a calculated one from the Alexandria database"}, "ground_state": {"method": "r²SCAN+rVV10", "program": "our DFT code", "energy_above_hull_meV_per_atom": 36, "magnetic_order": "none"}, "notes_on_the_results": {"notes": ["The remaining notes are on the crystal's structure and ground state.", "Another structure of this formula, one from OQMD in space group P2_1/m, lies 30 meV per atom below the crystal."]}, "run_times": {"this_property": ["Our DFT code, r²SCAN+rVV10 single point with Bader charges (4 atoms, 2,025 k-points): 71 s on 4 vCPUs (Intel Xeon)."]}}